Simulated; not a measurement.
{"formula": "La2Zn3GaAl4", "space_group": "P-4m2", "property": "relaxed structure and formation energy", "method": {"name": "r²SCAN", "program": "dft", "known_error": "On alloys and other crystals with few anions or none in our tests, it missed measured formation enthalpies by 0.05 eV per atom and volumes by 1.5% on average. Its competing phases and elements may have used any of our builds. Put on one zero, their energies agreed within 0.13 meV per atom in nine of ten, but about one magnetic run in fifty ended in another state."}, "notes": ["A learned potential took the relaxation's first steps, and DFT finished it. No distortion of lower symmetry was looked for, except any that an order of spins or orbitals brings, so the crystal may be unstable against one.", "The hull is built from a list of measured and predicted phases of these elements, in the same method. Most of those were relaxed by a learned potential and then loosely by DFT, which in a few left the potential's cell as it was.", "The states at the Fermi level are averaged over about 0.1 eV.", "A label such as Zn1 counts that element's sites, in the structure's order.", "Our list of phases has no other structure of this formula, so none was compared."], "values": {"formation_energy_eV_per_atom": -0.506, "energy_above_hull_meV_per_atom": 12, "cohesive_energy_eV_per_atom": 3.45, "band_gap_eV": 0.0, "states_at_fermi_level_per_eV_per_atom": 0.25, "unenhanced_sommerfeld_coefficient_mJ_per_K2_per_mol_of_atoms": 0.58, "density_g_per_cm3": 5.42, "volume_Å3_per_atom": 19.96, "magnetic_order": "none", "dimensions_of_bonding": 3, "is_polar": false, "nearest_neighbours_Å": {"Zn–Al": 2.49, "Ga–Al": 2.59, "La–Al": 3.28}, "neighbours": {"La": "8 Al (4 at 3.28 and 4 at 3.47 Å), 6 Zn (4 at 3.30 and 2 at 3.42 Å) and 2 Ga at 3.42 Å", "Zn1": "4 Al at 2.59 Å, 4 Ga at 3.05 Å and 4 La at 3.42 Å [distorted cuboctahedron]", "Zn2": "5 Al (1 at 2.49 and 4 at 2.60 Å) and 4 La at 3.30 Å", "Ga": "4 Al at 2.59 Å, 4 Zn at 3.05 Å and 4 La at 3.42 Å [distorted cuboctahedron]", "Al1 and Al2": "4 Zn at 2.60 Å, 4 Al at 3.05 Å and 4 La at 3.47 Å [distorted cuboctahedron]", "Al3": "3 Zn (1 at 2.49 and 2 at 2.59 Å), 2 Ga at 2.59 Å and 4 La at 3.28 Å"}, "lowest_mixture_of_other_formulas": [{"formula": "LaZn2Al2", "space_group": "I4/mmm", "share_of_atoms": 0.75, "formation_energy_eV_per_atom": -0.507, "structure_is_from": "the Materials Project"}, {"formula": "LaGa2Al2", "space_group": "I4/mmm", "share_of_atoms": 0.25, "formation_energy_eV_per_atom": -0.551, "structure_is_from": "the Materials Project"}], "energy_above_that_mixture_meV_per_atom": 12}, "structure": {"cell": {"a": 4.311, "c": 10.739}, "sites": [["La", "2g", 0, 0.5, 0.2467], ["Zn", "1a", 0, 0, 0], ["Zn", "2g", 0, 0.5, 0.6349], ["Ga", "1b", 0.5, 0.5, 0], ["Al", "1c", 0.5, 0.5, 0.5], ["Al", "1d", 0, 0, 0.5], ["Al", "2g", 0, 0.5, 0.8666]], "relaxed_in": "r²SCAN", "before_relaxation": {"source": "a calculated one from the Alexandria database", "space_group": "P-4m2", "cell": {"a": 4.35, "c": 10.711}, "sites": [["La", "2g", 0, 0.5, 0.2477], ["Zn", "1a", 0, 0, 0], ["Zn", "2g", 0, 0.5, 0.6338], ["Ga", "1b", 0.5, 0.5, 0], ["Al", "1c", 0.5, 0.5, 0.5], ["Al", "1d", 0, 0, 0.5], ["Al", "2g", 0, 0.5, 0.8663]]}}, "notes_on_the_results": {"notes": ["The formation energy is relative to double hcp La, hcp Zn, α-Ga and fcc Al.", "No lower state came from starting with parallel spins."]}, "run_times": {"relaxation_and_ground_state": ["The learned potential PET-MAD, first guess at the structure, which DFT may not use (10 atoms): 12 s on 4 vCPUs (AMD EPYC).", "r²SCAN single point, 5 runs (10 atoms): from 11 s (192 k-points, light settings) to 23 s (432 k-points) on 4 vCPUs (AMD EPYC), summing to 91 s.", "r²SCAN relaxation, 2 runs (10 atoms): 9 s (196 k-points, 6 steps) and 13 s (432 k-points, 5 steps) on 16 vCPUs (AMD EPYC).", "r²SCAN single point with band energies (10 atoms, 256 k-points, bands at 130 k-points): 11 s on 16 vCPUs (AMD EPYC).", "Together these used 16 vCPU-minutes."]}}